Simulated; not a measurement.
{"formula": "Rb2GeSe3", "space_group": "C2/m", "property": "orbital make-up of the electronic states", "method": {"name": "r²SCAN+rVV10, with Löwdin's projections of the states", "program": "our DFT code", "known_error": "In our tests on 61 crystals, our DFT code and VASP agreed within 0.05 eV on a centre and 1 point on a share nine times in ten, but another choice of orbitals often changes a share by 10 to 60% of itself, and typically moves a centre by 0.1 eV, or by 0.3 for an early metal's d and 0.7 for a metal's p."}, "notes": ["Our DFT code projects the states on free atoms' orbitals, made orthogonal by Löwdin's method, and our own script averages over energy, so counts and shares are approximate.", "A shell's centre is the mean energy of the middle 80% of its filled states, over all its element's atoms, and its marks are the means around their 10% and 90% points. Its count includes its share of the bonds, so a formally empty shell has one too.", "Energies are from the valence-band top, and states are counted down to −17 eV. A shell may have gaps between its marks, so its centre is a mean and needn't be a level. Weight in a distant band can pull a mark far out, and the centre too.", "The shares of the highest filled and the lowest empty state are means over any states that are degenerate with them. Those within 0.3 eV can differ, since a flatter band nearby can outweigh that state.", "The rest of the states lies in shells that aren't named, such as most elements' outer s, or in no orbital, as between the atoms. Most metals' empty p shells aren't projected on, so their neighbours' counts and shares take in part of that weight.", "These states are calculated without spin–orbit coupling, which would split Rb 4p and Se 4p.", "The remaining notes are on the crystal's structure and ground state.", "The gap in r²SCAN+rVV10 is typically 20 to 30% too narrow, by our tests."], "structure": {"cell": {"a": 13.769, "b": 7.11, "c": 9.937, "beta": 124.15}, "sites": [["Rb", "4i", 0.0867, 0, 0.368], ["Rb", "4i", 0.3062, 0, 0.1795], ["Ge", "4i", 0.3801, 0, 0.8129], ["Se", "4g", 0, 0.2483, 0], ["Se", "4i", 0.1986, 0, 0.7725], ["Se", "4i", 0.3898, 0, 0.5894]], "relaxed_in": "r²SCAN+rVV10", "starting_structure": "a calculated one from the Materials Project"}, "values": {"filled_shells": {"Rb 4p": {"electrons_per_atom": 6.0, "centre_eV": -10.27, "lower_mark_eV": -10.4, "upper_mark_eV": -10.1}, "Ge 4s": {"electrons_per_atom": 1.3, "centre_eV": -9.15, "lower_mark_eV": -13.9, "upper_mark_eV": -6.6}, "Ge 4p": {"electrons_per_atom": 2.3, "centre_eV": null, "lower_mark_eV": null, "upper_mark_eV": -2.2}, "Se 4p": {"electrons_per_atom": 4.8, "centre_eV": -1.39, "lower_mark_eV": -4.4, "upper_mark_eV": -0.3}}, "shares_within_0.3_eV_of_the_valence_band_top_percent": {"Se 4p": 98, "the rest": 2}, "shares_within_0.3_eV_of_the_conduction_band_bottom_percent": {"Se 4p": 47, "Ge 4s": 28, "Ge 4p": 10, "the rest": 15}, "shares_of_the_highest_filled_state_percent": {"Se 4p": 99, "the rest": 1}, "shares_of_the_lowest_empty_state_percent": {"Se 4p": 42, "Ge 4s": 27, "Ge 4p": 11, "the rest": 20}}, "ground_state": {"method": "r²SCAN+rVV10", "program": "our DFT code", "energy_above_hull_meV_per_atom": 0, "magnetic_order": "none"}, "notes_on_the_results": {"notes": ["Part of Ge 4p lies far down, among the s bands, which pull its lower mark down to −12.2 eV, and can pull its centre too, which comes out at −5.12 eV, so neither is given as a value.", "The highest energy at which Rb 4p holds most of the states is −10.07 eV, and the next band begins 2.65 eV above that."]}, "run_times": {"this_property": ["Our DFT code, r²SCAN+rVV10 single point with density of states (12 atoms, 4×4×4 k-mesh, 9×9×9 k-mesh for the density of states): 53 s on 16 vCPUs (AMD EPYC)."]}}